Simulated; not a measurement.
{"series": "B between the atoms in AlN, at each charge, as a scatterer of heat", "what_changes": "the charge", "about": "These values are gathered from the members' own records, and the series may have further members that aren't given here. A pair of members is compared in the methods that have both. The methods disagree on it if two put it in opposite orders, each by more than any stated margin, and it's otherwise too close to tell if one is within that margin. Signs are counted likewise. A percentage is null where the mean size is within the margin. Agreement between methods doesn't show that they're right.", "quantities": [{"quantity": "the thermal resistivity that 1e20 defects per cm³ add at 300 K, in m K/kW", "methods_and_checks": ["Each value is from VASP's force constants in that method, our T-matrix for one defect, and phono3py's Boltzmann equation, with our own sum over the three lowest branches. HSE06 and PBEsol take part of their force constants from r²SCAN, so the three aren't independent. Scattering by free carriers is left out, and for dopants that give them the measured added resistivity is typically four times r²SCAN's. For other impurities r²SCAN's is typically off by a factor of 1.6, either way. Both missed our pass mark of 1.5. Defects nearly always lower the conductivity, so the tally of signs says little here."], "members": [{"member": "a charge of +3", "r²SCAN": 4.72, "HSE06": 4.93, "PBEsol": 5.54}, {"member": "a charge of +1", "r²SCAN": 3.42, "HSE06": 3.49, "PBEsol": 4.02}], "agreement": {"all methods": {"on_each_member's_sign": {"agree": 2, "disagree": 0}, "on_each_pair's_order": {"agree": 1, "disagree": 0}}, "HSE06 against r²SCAN": {"on_each_member's_sign": {"agree": 2, "disagree": 0}, "on_each_pair's_order": {"agree": 1, "disagree": 0}, "mean_difference": 0.14, "mean_absolute_difference_as_percent_of_the_mean_size": 3.4, "mean_absolute_difference_in_changes_between_members_as_percent_of_their_mean_size": 10.8}, "PBEsol against r²SCAN": {"on_each_member's_sign": {"agree": 2, "disagree": 0}, "on_each_pair's_order": {"agree": 1, "disagree": 0}, "mean_difference": 0.71, "mean_absolute_difference_as_percent_of_the_mean_size": 17.4, "mean_absolute_difference_in_changes_between_members_as_percent_of_their_mean_size": 16.9}}}, {"quantity": "the fall in the conductivity, as a mean over directions, at 300 K with 1e20 defects per cm³, in per cent", "methods_and_checks": ["Each value is from VASP's force constants in that method, our T-matrix for one defect, and phono3py's Boltzmann equation, with our own sum over the three lowest branches. HSE06 and PBEsol take part of their force constants from r²SCAN, so the three aren't independent. Scattering by free carriers is left out, and for dopants that give them the measured added resistivity is typically four times r²SCAN's. For other impurities r²SCAN's is typically off by a factor of 1.6, either way. Both missed our pass mark of 1.5. Defects nearly always lower the conductivity, so the tally of signs says little here."], "members": [{"member": "a charge of +3", "r²SCAN": 61.6, "HSE06": 62.2, "PBEsol": 63.0}, {"member": "a charge of +1", "r²SCAN": 53.7, "HSE06": 53.8, "PBEsol": 55.3}], "agreement": {"margin": 1.0, "all methods": {"on_each_member's_sign": {"agree": 2, "disagree": 0}, "on_each_pair's_order": {"agree": 1, "disagree": 0}}, "HSE06 against r²SCAN": {"on_each_member's_sign": {"agree": 2, "disagree": 0}, "on_each_pair's_order": {"agree": 1, "disagree": 0}, "mean_difference": 0.35, "mean_absolute_difference_as_percent_of_the_mean_size": 0.6, "mean_absolute_difference_in_changes_between_members_as_percent_of_their_mean_size": 6.3}, "PBEsol against r²SCAN": {"on_each_member's_sign": {"agree": 2, "disagree": 0}, "on_each_pair's_order": {"agree": 1, "disagree": 0}, "mean_difference": 1.5, "mean_absolute_difference_as_percent_of_the_mean_size": 2.6, "mean_absolute_difference_in_changes_between_members_as_percent_of_their_mean_size": 2.5}}}]}